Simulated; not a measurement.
{"formula": "SmBiW2O9", "space_group": "Pnma", "property": "relaxed structure and ground state", "method": {"name": "PBE", "program": "our DFT code", "in_general": "The crystal is relaxed with density functional theory in our DFT code, a plane-wave PAW code, using PBE, a GGA functional, with spin. DFT starts from a learned potential's guess (PET-MAD or PET-OMat) where that lies near the starting structure, and from the starting structure too where the guess goes far. A few collinear magnetic orders are tried wherever a moment survives, and the relaxation keeps the starting symmetry unless such an order lowers it. All this is at 0 K, for perfectly ordered crystals, without zero-point energy, spin–orbit coupling, a Hubbard U or long-range dispersion forces.", "caveats": ["Sm's empty 4f level may really lie below the conduction band, and narrow the gap.", "Holding 4f in the core can leave false steps in formation energy against La and Lu, which keep it in the valence. We haven't measured them in PBE. A frozen 4f shell overstates the lanthanides' contraction. In our r²SCAN tests against measured cells, insulators' volumes were typically 2% too large with Pr or Nd and 1 to 2% too small with Dy to Tm, against 0.5% too large with Y, La or Lu.", "Spin–orbit coupling, which is left out, may narrow this gap. In our tests on 266 insulators with bismuth, pooled over methods from PBE and r²SCAN to hybrids and G₀W₀, it took 0.45 eV off the gap in the median, and up to 1.7.", "Our PAW files hold the 4f electrons of Sm in the core, as those of a trivalent ion, so its 4f moments and levels are left out unless a method treats that shell by name."]}, "notes": ["Sm is calculated as trivalent, with its 4f electrons held in the core, so their moment and levels are left out. Its PAW file is pslibrary's, regenerated by Quantum ESPRESSO 7.5's atomic code with an added f projector that was set by agreement with VASP.", "Holding 4f in the core can leave false steps in formation energy against La and Lu, which keep it in the valence. We haven't measured them in PBE. A frozen 4f shell overstates the lanthanides' contraction. In our r²SCAN tests against measured cells, insulators' volumes were typically 2% too large with Pr or Nd and 1 to 2% too small with Dy to Tm, against 0.5% too large with Y, La or Lu. Sm's empty 4f level may really lie below the conduction band, and narrow the gap."], "structure": {"cell": {"a": 32.896, "b": 5.736, "c": 4.029}, "sites": [["Sm", "4c", 0.1673, 0.25, 0.2312], ["Bi", "4c", 0.0261, 0.25, 0.7954], ["W", "4c", 0.2935, 0.25, 0.2969], ["W", "4c", 0.421, 0.25, 0.7925], ["O", "4c", 0.2401, 0.25, 0.2244], ["O", "4c", 0.2973, 0.25, 0.7405], ["O", "4c", 0.4266, 0.25, 0.2369], ["O", "8d", 0.0293, 0.5226, 0.2326], ["O", "8d", 0.1123, 0.5053, 0.2327], ["O", "8d", 0.1796, 0.0238, 0.7272]], "relaxed_in": "PBE", "starting_structure": "a measured one from the Crystallography Open Database", "before_relaxation": {"space_group": "Pnma", "cell": {"a": 32.38, "b": 5.664, "c": 3.996}, "sites": [["Sm", "4c", 0.1665, 0.25, 0.236], ["Bi", "4c", 0.0275, 0.25, 0.7956], ["W", "4c", 0.294, 0.25, 0.3001], ["W", "4c", 0.4223, 0.25, 0.7982], ["O", "4c", 0.241, 0.25, 0.225], ["O", "4c", 0.2981, 0.25, 0.74], ["O", "4c", 0.4281, 0.25, 0.238], ["O", "8d", 0.028, 0.5203, 0.2371], ["O", "8d", 0.111, 0.5039, 0.24], ["O", "8d", 0.1787, 0.024, 0.733]]}}, "values": {"volume_Å3_per_atom": 14.62, "density_g_per_cm3": 7.61, "formation_energy_eV_per_atom": -2.316, "band_gap_eV": 3.01, "least_direct_gap_eV": 3.12, "magnetic_order_without_4f_moments": "none"}, "measured": ["Measured at an unlisted temperature: a = 32.380 Å, b = 5.664 Å and c = 3.996 Å (Li et al., Dalton Transactions, 2011; COD 7016237). The relaxed volume is 3.7% larger. In the measured cell, the relaxed fractional coordinates put every atom within 0.06 Å of its measured place."], "notes_on_the_results": {"notes": ["Relaxed SmBiW₂O₉: space group Pnma, 52 atoms in the primitive cell, 14.62 Å³ per atom, 7.61 g/cm³", "Neighbours: Sm has 7 O at 2.33 to 2.44 Å [2 more O at 3.09 Å]. Bi has 6 O (2 at 2.24, 2 at 2.36 and 2 at 2.76 Å) [2 more O at 3.27 Å]. W1 has 5 O (4 at 1.78 to 1.82 and 1 at 2.25 Å) [WO₅ trigonal bipyramid]. W2 has 6 O (3 at 1.80, 2 at 2.11 and 1 at 2.25 Å) [WO₆ octahedron, uneven bonds, angles 76 to 103°]. O1 and O5 have 1 W at 1.78 to 1.80 Å and 1 Sm at 2.33 to 2.39 Å. O2 and O3 have 2 W (1 at 1.79 to 1.80 and 1 at 2.25 Å) (169 to 173° apart). O4 has 1 W at 2.11 Å and 3 Bi (1 at 2.24, 1 at 2.36 and 1 at 2.76 Å). O6 has 1 W at 1.82 Å and 2 Sm at 2.42 and 2.44 Å. The shortest Bi–W distance is 3.48 Å, Sm–W 3.60 Å and Bi–Bi 3.73 Å.", "DFT ends in this structure both from the starting structure and from a learned potential's guess.", "Formation energy: −2.316 eV per atom, from rhombohedral Sm (space group R-3m), rhombohedral Bi (space group R-3m), bcc W (space group Im-3m) and O₂ molecules.", "Magnetism: no moments survive from a start with parallel spins. Sm's 4f moment is left out, since its 4f electrons are held in the core.", "Band gap (PBE): 3.01 eV, indirect, from a point near k = (0.07, 0.37, 0.5) to a point near k = (0.5, 0, 0.4). The least direct gap is 3.12 eV, at a point near k = (0, 0, 0.43). Spin–orbit coupling, which is left out, may narrow this gap. In our tests on 266 insulators with bismuth, pooled over methods from PBE and r²SCAN to hybrids and G₀W₀, it took 0.45 eV off the gap in the median, and up to 1.7. Here k is in the reciprocal axes of the conventional cell."]}, "run_times": {"this_calculation": ["The learned potential PET-OMat, first guess at the structure, which DFT may not use (52 atoms): 18 s on 4 vCPUs (AMD EPYC).", "Our DFT code, PBE single point, 3 runs (52 atoms): from 28 s (56 k-points) to 41 s (20 k-points, spin-polarised) on 16 vCPUs (AMD EPYC), summing to 1.7 min.", "Our DFT code, PBE relaxation, 2 runs (52 atoms): 1.7 min (20 k-points, 13 steps) and 2.1 min (18 k-points, 8 steps) on 16 vCPUs (AMD EPYC).", "Our DFT code, PBE single point with band energies, 3 runs (52 atoms, 20 k-points): from 21 s (bands at 25 k-points) to 62 s (bands at 50 k-points) on 16 vCPUs, summing to 1.9 min.", "Together these used 2.0 vCPU-hours."]}}